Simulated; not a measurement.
{"formula": "La3Mg2Ag4", "space_group": "C2/m", "property": "optical response and colour of a metal", "method": {"name": "r²SCAN", "program": "dft", "known_error": "In our tests on 21 metals, its reflectance near 633 nm missed the measured one by 4 percentage points in the median, but by 19 to 28 in copper, TiN and AuAl₂, and in an earlier test by 38 in VN."}, "notes": ["The spectrum is that of independent particles, without local fields or spin–orbit coupling. The free electrons' damping isn't calculated, but taken as 0.1 eV. The transitions between bands are smeared by 0.1 eV, and their lifetimes, which would smooth peaks and dips, are left out.", "A reflectance is a flat surface's at normal incidence, and the colour is that of its mirror reflection in daylight. They and ε are means over polarisations. The film is free-standing and has that mean ε, and the sunlight is AM1.5G. The sphere is far smaller than the wavelength, and a value for a range is a mean over photon energy.", "r²SCAN puts the filled d bands of Ag too high, so any transitions from them begin too low, in a true metal by some tenths of an eV. r²SCAN misplaces the f levels of La, so the transitions from or to them are unreliable.", "The lowest plasmon is taken as the first energy at which ε₁ rises through zero with an ε₂ under 2, or under 5 if that zero is sharp. The strongest peak of energy loss can lie far higher. Over 8 eV ε₁ often grazes zero, so the plasmon can be many eV wide, and another zero could have counted. Its energy hasn't been tested against measurement."], "structure": {"cell": {"a": 11.522, "b": 4.863, "c": 9.212, "beta": 117.26}, "sites": [["La", "2a", 0, 0, 0], ["La", "4i", 0.3636, 0, 0.3085], ["Mg", "4i", 0.3317, 0, 0.6621], ["Ag", "4i", 0.0737, 0, 0.4034], ["Ag", "4i", 0.2735, 0, 0.9316]], "relaxed_in": "r²SCAN", "starting_structure": "a calculated one from the Alexandria database"}, "values": {"unscreened_plasma_energy_of_free_electrons_eV": 3.09, "least_unscreened_plasma_energy_over_polarisations_eV": 2.64, "polarisation_of_plasmon_and_onset": "in the direction in which the crystal conducts best", "lowest_plasmon_eV": 10.53, "interband_onset_eV": null, "reflectance_percent": {"450 nm": 52, "550 nm": 63, "633 nm": 67, "650 nm": 68}, "permittivity_at_633_nm": {"ε1": -11, "ε2": 12}, "interband_ε2": {"0.5 eV": 95, "0.75 eV": 66, "1 eV": 45, "1.25 eV": 34, "1.5 eV": 23, "2 eV": 11, "3 eV": 6.3, "5 eV": 4.9}, "plasmonic_quality_−ε1/ε2_at_633_nm": 0.88, "colour_CIELAB": {"L*": 84, "a*": -2, "b*": 10, "C*": 10}, "sunlight_absorbed_by_an_opaque_piece_percent": 33, "daylight_through_a_10_nm_film_percent": 37, "width_of_hyperbolic_range_eV": 0.0, "absorption_of_a_small_sphere_in_water_um2_per_um3": {"400 to 700 nm": 31, "700 to 1350 nm": 4.4}, "mean_interband_ε2_from_800_to_2500_nm": 49}, "ground_state": {"method": "r²SCAN", "program": "dft", "energy_above_hull_meV_per_atom": 30, "magnetic_order": "none"}, "notes_on_the_results": {"notes": ["The free electrons' plasma energy is 3.09 eV (3.7 along b, 2.8 at 25° from c and 2.6 at 52° from a). The plasmon is given for light polarised in the direction in which the crystal conducts best. That polarisation's ε₁ first rises through zero at 4.09 eV, but with an ε₂ of 4.0 that is too damped to count as a plasmon. With such a loss a zero counts only if its width is under a fifth of its energy, and this one's width is 1.18 eV. The lowest zero that is sharp, or has little loss, is the plasmon at 10.53 eV.", "Up to 8 eV, the mean ε₂ of the transitions between bands has a local peak of 5.3 at 5.3 eV. For light polarised in the direction in which the crystal conducts best, the ε₂ of the transitions between bands is already over 1 at 0.3 eV, the lowest energy that is looked at, so no onset is given. A clear window, in which it stays under 1 just above the plasmon, is looked for only where the plasmon lies under 5 eV.", "At 633 nm, depending on the polarisation, the reflectance runs from 62 to 71%, a contrast of 9 points.", "Between 0.5 and 5 eV, a small sphere of it in water absorbs with its most prominent peak at 4.52 eV, where its cross-section for each volume is 78 μm² per μm³ and ε is −2.2 + 3.5i for the polarisation that absorbs most. The sphere's plasmon needs ε₁ near −3.5 and a small ε₂.", "From 4.10 eV to 5.85 eV, ε₁ is negative for one polarisation and positive for another, and that is the widest of several such stretches. But to count as hyperbolic it has to be larger in size than ε₂ in both, and no such range is 0.05 eV wide. Within that stretch it comes nearest at 4.76 eV, where ε is −1.1 + 3.5i at 55° from a and 1.3 + 4.0i at 27° from c."]}, "run_times": {"this_property": ["r²SCAN single point with independent-particle optics (9 atoms, 288 k-points, 166 bands, k·p interpolation between the k-points): 4.8 min on 4 vCPUs (AMD EPYC)."]}}